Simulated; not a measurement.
{"formula": "Ca3ZnAl3", "space_group": "C2/m", "property": "optical response and colour of a metal", "method": {"name": "r²SCAN", "program": "dft", "known_error": "In our tests on 21 metals, its reflectance near 633 nm missed the measured one by 4 percentage points in the median, but by 19 to 28 in copper, TiN and AuAl₂, and in an earlier test by 38 in VN."}, "notes": ["The spectrum is that of independent particles, without local fields or spin–orbit coupling. The free electrons' damping isn't calculated, but taken as 0.1 eV. The transitions between bands are smeared by 0.1 eV, and their lifetimes, which would smooth peaks and dips, are left out.", "A reflectance is a flat surface's at normal incidence, and the colour is that of its mirror reflection in daylight. They and ε are means over polarisations. The film is free-standing and has that mean ε, and the sunlight is AM1.5G. The sphere is far smaller than the wavelength, and a value for a range is a mean over photon energy.", "The lowest plasmon is taken as the first energy at which ε₁ rises through zero with an ε₂ under 2, or under 5 if that zero is sharp. The strongest peak of energy loss can lie far higher. Over 8 eV ε₁ often grazes zero, so the plasmon can be many eV wide, and another zero could have counted. Its energy hasn't been tested against measurement."], "values": {"unscreened_plasma_energy_of_free_electrons_eV": 3.2, "least_unscreened_plasma_energy_over_polarisations_eV": 2.4, "polarisation_of_plasmon_and_onset": "in the direction in which the crystal conducts best", "lowest_plasmon_eV": 11.78, "interband_onset_eV": null, "reflectance_percent": {"450 nm": 53, "550 nm": 57, "633 nm": 62, "650 nm": 62}, "permittivity_at_633_nm": {"ε1": -8.0, "ε2": 16}, "interband_ε2": {"0.5 eV": 57, "0.75 eV": 30, "1 eV": 25, "1.25 eV": 30, "1.5 eV": 25, "2 eV": 15, "3 eV": 8.5, "5 eV": 4.7}, "plasmonic_quality_−ε1/ε2_at_633_nm": 0.5, "colour_CIELAB": {"L*": 81, "a*": 3, "b*": 5, "C*": 5}, "sunlight_absorbed_by_an_opaque_piece_percent": 39, "daylight_through_a_10_nm_film_percent": 33, "width_of_hyperbolic_range_eV": 0.0, "absorption_of_a_small_sphere_in_water_um2_per_um3": {"400 to 700 nm": 23, "700 to 1350 nm": 5.7}, "mean_interband_ε2_from_800_to_2500_nm": 31}, "structure": {"cell": {"a": 11.124, "b": 4.536, "c": 15.047, "beta": 110.51}, "sites": [["Ca", "4i", 0.0369, 0, 0.3856], ["Ca", "4i", 0.106, 0, 0.9213], ["Ca", "4i", 0.2508, 0, 0.2307], ["Zn", "4i", 0.2522, 0, 0.6028], ["Al", "4i", 0.3644, 0, 0.4594], ["Al", "4i", 0.3995, 0, 0.9218], ["Al", "4i", 0.4516, 0, 0.7629]], "relaxed_in": "r²SCAN", "starting_structure": "a calculated one from the Alexandria database"}, "ground_state": {"method": "r²SCAN", "program": "dft", "energy_above_hull_meV_per_atom": 47, "magnetic_order": "none"}, "notes_on_the_results": {"notes": ["The free electrons' plasma energy is 3.20 eV (4.0 along b, 3.0 at 40° from c and 2.4 at 20° from a). The plasmon is given for light polarised in the direction in which the crystal conducts best. With the transitions between bands, the lowest plasmon lies at 11.78 eV, where that polarisation's ε₁ rises through zero and ε₂, with the free electrons' part, is 0.17.", "For light polarised in the direction in which the crystal conducts best, the ε₂ of the transitions between bands is already over 1 at 0.3 eV, the lowest energy that is looked at, so no onset is given. A clear window, in which it stays under 1 just above the plasmon, is looked for only where the plasmon lies under 5 eV.", "At 633 nm, depending on the polarisation, the reflectance runs from 57 to 67%, a contrast of 10 points.", "The absorption of a small sphere of it in water has no strong, clear peak between 0.5 and 5 eV, but rises to 101 μm² per μm³ by 5 eV. The sphere's plasmon needs ε₁ near −3.5 and a small ε₂.", "From 0.47 eV to 1.41 eV, ε₁ is negative for one polarisation and positive for another. But to count as hyperbolic it has to be larger in size than ε₂ in both, and no such range is 0.05 eV wide. Within that stretch it comes nearest at 1.04 eV, where ε is −11 + 18i along b and 12 + 31i at 19° from a."]}, "run_times": {"this_property": ["r²SCAN single point with independent-particle optics (14 atoms, 200 k-points, 100-point k-mesh for the optics, 182 bands, k·p interpolation between the k-points): 49 s on 16 vCPUs (AMD EPYC)."]}}